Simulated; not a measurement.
{"formula": "CsPbNpCl6", "space_group": "Imma", "property": "Mössbauer parameters", "of": {"nucleus": "237Np"}, "method": {"name": "r²SCAN", "program": "dft", "known_error": "In our tests its isomer shifts missed 6 measured ones by 6 mm/s on average, of a range of 92."}, "notes": ["The parameters are for atoms at rest. They are calculated with harder PAW data than usual. Velocities are for the γ ray of 59.54 keV. They are calculated without the U, on the structure and in the magnetic order that r²SCAN+U gave. The coupling is eQVzz, for the ground level's tabulated quadrupole moment Q of +3886 mb (Stone, IAEA, INDC(NDS)-0833, 2021).", "The isomer shift is against NpAl₂, from the density at the nucleus by a straight line that is fitted to the measured shifts of 6 sites. So few sites, of which only one is in a metal, make the known error itself unsure. The one of Np(VI) was missed by 16 mm/s when it was left out of the fit. We haven't compared this nucleus's calculated couplings with measured ones.", "Spin–orbit coupling is left out, which can move the gradients at and beside Pb and Np. In our tests it moved some heavy elements' by next to nothing, and Bi's in Bi₂Se₃ by over half.", "The gradients are those of the magnetic state, whose order, uneven filling of the orbitals or slight distortion can give a site a gradient or an asymmetry that the structure's symmetry forbids.", "The remaining notes are on the crystal's structure and ground state.", "The ground state's moments on neptunium are the spins alone, without the orbital moments that spin–orbit coupling brings. The real moments on neptunium, and their order, may be quite different, or they may vanish.", "With spin–orbit coupling a gap in r²SCAN+U is usually too narrow, so it needn't be nearer the real one than the gap without.", "r²SCAN+U can choose the wrong magnetic order, or give one to a crystal that really has none."], "caution": "The crystal's structure or ground state is in some doubt; see the notes after the results.", "structure": {"cell": {"a": 9.933, "b": 10.343, "c": 14.822}, "sites": [["Cs", "4e", 0, 0.25, 0.5737], ["Pb", "4c", 0.25, 0.25, 0.25], ["Np", "4a", 0, 0, 0], ["Cl", "4e", 0, 0.25, 0.3429], ["Cl", "4e", 0, 0.25, 0.9341], ["Cl", "16j", 0.2014, 0.0407, 0.123]], "relaxed_in": "r²SCAN+U (U = 1 eV on Np)", "starting_structure": "a calculated one from the Alexandria database"}, "values": {"sites": {"Np": {"isomer_shift_mm_per_s": 30, "quadrupole_coupling_mm_per_s": null}}}, "ground_state": {"method": "r²SCAN+U", "program": "dft", "energy_above_hull_meV_per_atom": 107, "magnetic_order": "antiferromagnetic"}, "notes_on_the_results": {"notes": ["At Np the calculation gives a quadrupole coupling eQVzz of +35.80 mm/s, from Vzz = +18.3 at 70° to its shortest bond (to Cl) and η = 0.09, with Vzz in 10²¹ V/m².", "No quadrupole coupling is given as a value, since the f shell may be partly filled, and this calculation can't be relied on for which of its orbitals are filled.", "No hyperfine field is given, since at Np it usually comes mostly from the 5f electrons' orbital moment, which needs spin–orbit coupling.", "The remaining notes are on the crystal's structure and ground state.", "The electrons with a U may settle in several states, and this is the lowest that a search found in this cell."]}, "run_times": {"this_property": ["r²SCAN single point (18 atoms, 16 k-points, spin-polarised): 36 s on 4 vCPUs (AMD EPYC).", "r²SCAN single point (18 atoms, 48 k-points, spin-polarised): 35 s on 16 vCPUs (AMD EPYC).", "r²SCAN single point with electric field gradients (18 atoms, 48 k-points, spin-polarised, 800 eV cutoff): 4.6 min on 16 vCPUs (Intel Xeon).", "Together these used 86 vCPU-minutes."]}}